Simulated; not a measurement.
{"formula": "PbHgBr4", "space_group": "C2/m", "property": "Bader charges", "method": {"name": "r²SCAN+rVV10, with Bader's analysis of the density", "program": "our DFT code", "known_error": "In our tests on over 100 crystals, our DFT code's and VASP's mean charges of an element differed by 0.01 e in the median, and by about 0.3 e at most, in perchlorates, where our DFT code's match a calculation with all the electrons."}, "notes": ["A Bader charge is not an oxidation state: in a salt it's usually smaller, and in an alloy it also counts how the atoms share the space.", "Our own script averages the atoms' charges, and gives any maximum of the density on a bond between two like atoms of a non-metal or metalloid to those atoms.", "The values leave out spin–orbit coupling."], "caution": "The crystal's structure or ground state is in some doubt; see the notes after the results.", "values": {"mean_charges_e": {"Pb": 1.18, "Hg": 0.77, "Br": -0.49}, "mean_basin_volumes_Å3": {"Pb": 25.2, "Hg": 21.5, "Br": 36.5}}, "structure": {"cell": {"a": 14.442, "b": 4.208, "c": 7.342, "beta": 119.67}, "sites": [["Pb", "2a", 0, 0, 0], ["Hg", "2d", 0, 0.5, 0.5], ["Br", "4i", 0.1288, 0, 0.7763], ["Br", "4i", 0.3691, 0, 0.6801]], "relaxed_in": "r²SCAN+rVV10", "starting_structure": "a calculated one, made by putting other elements into a structure from the Materials Project or the Crystallography Open Database and relaxing it with the learned potential PET-OMat"}, "ground_state": {"method": "r²SCAN+rVV10", "program": "our DFT code", "energy_above_hull_meV_per_atom": 46, "magnetic_order": "none"}, "notes_on_the_results": {"notes": ["The remaining notes are on the crystal's structure and ground state.", "Spin–orbit coupling narrows the gap in r²SCAN+rVV10 little, if at all. In our tests on such compounds of Pb, Bi or Po, that gap was typically 20 to 30% narrower than HSE06's, which may itself be too wide."]}, "run_times": {"this_property": ["Our DFT code, r²SCAN+rVV10 single point with Bader charges (6 atoms, 200 k-points): 20 s on 4 vCPUs (Intel Xeon)."]}}